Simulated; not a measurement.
{"formula": "C8H8N2O", "space_group": "P-1", "property": "electric field gradients and quadrupole couplings", "method": {"name": "r²SCAN+rVV10", "program": "dft", "known_error": "In our tests on 74 crystals, 83 quadrupole couplings of various elements lay typically 10% from the measured ones, and within 25% four times in five, though small ones can be far off."}, "notes": ["The gradients are for atoms at rest. Vzz is the tensor's principal value of largest size. A coupling is the size of eQVzz/h, for the isotope's tabulated quadrupole moment Q (Stone, IAEA, INDC(NDS)-0833, 2021). A site's number counts its element's sites in the structure's order.", "Our tests had no ²H, and no ¹⁴N in a molecule. Where water or a CH₃, NH₃ or NH₄ group turns, a measured coupling is an average, and can be far smaller.", "The remaining notes are on the crystal's structure and ground state.", "In a crystal of molecules, the gap in r²SCAN+rVV10 was typically 35 to 45% narrower than by G₀W₀ in our tests."], "caution": "Some of these results are doubtful; see the notes after them.", "values": {"sites": {"C1": {"Vzz_1e21_V_per_m2": 1.2, "asymmetry": 0.55}, "C2": {"Vzz_1e21_V_per_m2": 1.56, "asymmetry": 0.26}, "C3": {"Vzz_1e21_V_per_m2": 1.0, "asymmetry": 0.16}, "C4": {"Vzz_1e21_V_per_m2": -3.6, "asymmetry": 0.93}, "C5": {"Vzz_1e21_V_per_m2": 4.3, "asymmetry": 0.16}, "C6": {"Vzz_1e21_V_per_m2": 1.44, "asymmetry": 0.29}, "C7": {"Vzz_1e21_V_per_m2": 2.67, "asymmetry": 0.87}, "C8": {"Vzz_1e21_V_per_m2": -3.65, "asymmetry": 0.06}, "H1": {"Vzz_1e21_V_per_m2": 2.75, "asymmetry": 0.03, "isotope": "2H", "quadrupole_coupling_size_MHz": 0.19, "highest_NQR_line_MHz": 0.144}, "H2": {"Vzz_1e21_V_per_m2": 2.7, "asymmetry": 0.04, "isotope": "2H", "quadrupole_coupling_size_MHz": 0.187, "highest_NQR_line_MHz": 0.142}, "H3": {"Vzz_1e21_V_per_m2": 2.83, "asymmetry": 0.1, "isotope": "2H", "quadrupole_coupling_size_MHz": 0.195, "highest_NQR_line_MHz": 0.152}, "H4": {"Vzz_1e21_V_per_m2": 2.78, "asymmetry": 0.03, "isotope": "2H", "quadrupole_coupling_size_MHz": 0.192, "highest_NQR_line_MHz": 0.145}, "H5": {"Vzz_1e21_V_per_m2": 2.7, "asymmetry": 0.03, "isotope": "2H", "quadrupole_coupling_size_MHz": 0.186, "highest_NQR_line_MHz": 0.141}, "H6": {"Vzz_1e21_V_per_m2": 2.84, "asymmetry": 0.03, "isotope": "2H", "quadrupole_coupling_size_MHz": 0.196, "highest_NQR_line_MHz": 0.148}, "H7": {"Vzz_1e21_V_per_m2": 2.73, "asymmetry": 0.04, "isotope": "2H", "quadrupole_coupling_size_MHz": 0.189, "highest_NQR_line_MHz": 0.144}, "H8": {"Vzz_1e21_V_per_m2": 2.35, "asymmetry": 0.22, "isotope": "2H", "quadrupole_coupling_size_MHz": 0.163, "highest_NQR_line_MHz": 0.131}, "O": {"Vzz_1e21_V_per_m2": -12.6, "asymmetry": 0.74, "isotope": "17O", "quadrupole_coupling_size_MHz": 7.82, "highest_NQR_line_MHz": 2.16}, "N1": {"Vzz_1e21_V_per_m2": -4.04, "asymmetry": 0.68, "Vzz_axis": "at 89° to the line to its nearest atom, an H", "isotope": "14N", "quadrupole_coupling_size_MHz": 2.0, "highest_NQR_line_MHz": 1.84}, "N2": {"Vzz_1e21_V_per_m2": -7.74, "asymmetry": 0.26, "Vzz_axis": "towards a neighbouring C", "isotope": "14N", "quadrupole_coupling_size_MHz": 3.82, "highest_NQR_line_MHz": 3.12}}}, "structure": {"cell": {"a": 3.798, "b": 7.207, "c": 12.555, "alpha": 77.67, "beta": 89.58, "gamma": 90.12}, "sites": [["C", "2i", 0.0142, 0.1612, 0.3776], ["C", "2i", 0.0226, 0.4419, 0.2179], ["C", "2i", 0.0323, 0.7211, 0.0592], ["C", "2i", 0.0705, 0.6404, 0.6764], ["C", "2i", 0.0655, 0.369, 0.8262], ["C", "2i", 0.2487, 0.2664, 0.7609], ["C", "2i", 0.3509, 0.351, 0.6509], ["C", "2i", 0.3534, 0.0774, 0.8031], ["H", "2i", 0.1688, 0.856, 0.0551], ["H", "2i", 0.1521, 0.1592, 0.4539], ["H", "2i", 0.1662, 0.3579, 0.1704], ["H", "2i", 0.1751, 0.0936, 0.3249], ["H", "2i", 0.2014, 0.2453, 0.9917], ["H", "2i", 0.2007, 0.6289, 0.0229], ["H", "2i", 0.2273, 0.9221, 0.602], ["H", "2i", 0.3256, 0.6038, 0.5368], ["O", "2i", 0.4777, 0.7301, 0.411], ["N", "2i", 0.2475, 0.5372, 0.6154], ["N", "2i", 0.4448, 0.9239, 0.84]], "relaxed_in": "r²SCAN+rVV10", "starting_structure": "a measured one from the Crystallography Open Database"}, "ground_state": {"method": "r²SCAN+rVV10", "program": "dft", "energy_above_hull_meV_per_atom": 171, "magnetic_order": "none"}, "notes_on_the_results": {"notes": ["By Löwdin's projections, N1's p orbital along the axis of Vzz holds 1.49 electrons, and the two across it 1.26 each on average; N2's p orbital along the axis of Vzz holds 1.49 electrons, and the two across it 1.12 each on average. These counts move charge from anions to cations, so they compare only between sites with like neighbours, and to about 0.03 electron. In our tests such counts followed large changes of a gradient, but not always those of about 10%.", "Where the asymmetry is near 1, Vzz's sign and axis say little.", "The remaining notes are on the crystal's structure and ground state.", "Its volume ends 9% smaller than in the measured structure from which it began. The calculation leaves out thermal and zero-point expansion."]}, "run_times": {"this_property": ["r²SCAN+rVV10 single point with electric field gradients (38 atoms, 140 k-points): 15 s on 16 vCPUs (AMD EPYC).", "r²SCAN+rVV10 single point (38 atoms, 140 k-points): 18 s on 16 vCPUs (AMD EPYC).", "Together these used 8.8 vCPU-minutes."]}}